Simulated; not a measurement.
{"material": "amorphous Ta₅₁Ti₃₁Al₁₈ oxide", "family": "optical oxide films and glasses", "design": {"base": "Ta", "second": "Ti", "second_percent": 31, "third": "Al", "third_percent": 18, "fourth": null, "fourth_percent": 0}, "nominal_atomic_percent": {"Al": 5.69, "O": 68.4, "Ta": 16.11, "Ti": 9.79}, "method": "One cell of this glass, which learned potentials quenched from the melt and DFT then relaxed. One cell's values scatter about the glass's. Springs kept the hot anions from pairing. So fast a quench leaves more disorder than a real glass has, and the composition may really crystallise or unmix. VASP then calculated the cells in r²SCAN+rVV10 at one k-point, without spin. A cell counts as relaxed if no force is over 0.15 eV/Å. A learned potential proposes how the ions follow a strain or a field, and directions in which it slides are pinned. That can leave one cell's modulus a fifth too high. The moduli are Voigt's averages, an upper bound. Neighbours are counted within 1.32 times the cation's usual distance to its three nearest anions, and their means are over the cations. The mean bond length averages each kind of bond's median. The formation energy is from the elements' crystals and molecules, whose runs had their own cutoff and k-meshes, with no correction. The electrons' responses are plain r²SCAN's. The spectrum is of independent electrons on a finer mesh, with the empty bands raised by HSE06's shift. Tauc's line is fitted where α is 30,000 to 200,000 per cm, and no gap is given where it ends well below the cells' lowest transitions. The index is at 633 nm, from ε∞ in a finite field, with that spectrum's dispersion.", "check_against_measurements": {"summary": "Against measurements on dense films and bulk glasses of oxides and oxynitrides, this method's mean error, and its root-mean-square error in a change, were: density 1% low and 5% (45 cases); Young's modulus 18% low and 21% (29 cases); index 1% high and 3% (34 cases); dielectric constant κ 3% low and 37% (76 cases); Tauc gap 13% low and 23% (31 cases, and 1 with no value). Over amorphous materials of all sorts, they were 1% high and 2% for 50 bond lengths, and 1% high and 13% for 53 coordination numbers. No formation energy or thermal conductivity was compared.", "properties": {"density": {"bar": "met", "least_change_taken_as_resolved": "12%"}, "Young's modulus": {"bar": "missed, with an error in a change of 21% (23% among films), against a bar of 11% and 64% for predicting no change", "least_change_taken_as_resolved": "26%"}, "refractive index": {"bar": "missed, with an error in a change of 4.1% among films, against a bar of 3.5% and 19% for predicting no change", "least_change_taken_as_resolved": "7%"}, "dielectric constant κ": {"bar": "missed, with an error in a change of 37% (45% among films), against a bar of 15% and 90% for predicting no change", "least_change_taken_as_resolved": "57%"}, "Tauc gap": {"bar": "missed, with an error in a change of 23%, against a bar of 9% and 39% for predicting no change", "least_change_taken_as_resolved": "26%"}, "mean bond length": {"bar": "missed, with an error in a change of 2.7% among films, against a bar of 2% and 22% for predicting no change", "least_change_taken_as_resolved": "4%"}, "mean coordination number": {"bar": "missed, with an error in a change of 13% (15% among films), against a bar of 10% and 69% for predicting no change", "least_change_taken_as_resolved": "17%"}}}, "atoms_in_the_cell": {"Al": 6, "O": 69, "Ta": 16, "Ti": 10}, "density_g_per_cm3": 5.74, "youngs_modulus_gpa": 86.456, "mean_coordination": 5.219, "mean_bond_length_angstrom": 1.91, "formation_energy_ev_per_atom": -3.117, "static_dielectric_constant": 19.289, "refractive_index": 2.075, "tauc_gap_ev": 4.456, "bulk_modulus_gpa": 58.626, "shear_modulus_gpa": 34.466, "electronic_dielectric_constant": 4.124, "hse06_gap_between_levels_at_gamma_ev": 4.298, "failures": [], "structure_from_the_learned_potential": {"cubic_cell_side_angstrom": 11.022, "positions_angstrom": {"Al": [[0.408, 7.581, 0.978], [1.779, 0.664, 8.525], [9.224, 9.741, 1.205], [3.597, 0.597, 2.53], [9.719, 9.184, 5.684], [10.172, 1.75, 1.394]], "O": [[9.039, 7.647, 4.997], [8.395, 1.612, 1.336], [4.896, 10.802, 1.569], [1.173, 7.757, 2.577], [10.33, 10.984, 1.734], [3.395, 6.076, 3.683], [4.294, 3.183, 10.631], [6.253, 1.273, 10.586], [3.411, 2.333, 2.067], [9.438, 4.955, 10.299], [7.072, 3.697, 10.517], [7.903, 5.851, 1.502], [6.529, 8.646, 10.495], [6.939, 3.382, 5.135], [10.835, 8.635, 6.919], [9.544, 3.809, 8.125], [1.412, 0.023, 4.982], [6.918, 8.082, 6.69], [10.112, 5.649, 3.29], [5.033, 7.654, 8.456], [3.063, 4.794, 1.212], [7.468, 10.118, 1.443], [10.471, 7.013, 9.384], [9.701, 9.418, 10.606], [5.9, 7.857, 2.375], [4.137, 3.256, 4.632], [3.408, 9.173, 3.654], [5.654, 5.88, 0.28], [7.698, 6.501, 9.149], [8.322, 5.508, 6.814], [3.234, 6.347, 9.722], [6.473, 10.305, 8.25], [0.798, 6.934, 4.845], [7.052, 6.142, 4.052], [6.25, 1.64, 2.973], [7.033, 2.904, 7.905], [9.859, 8.118, 1.793], [5.307, 4.53, 2.62], [1.516, 4.069, 3.665], [1.256, 8.514, 10.793], [9.927, 3.653, 1.785], [3.939, 8.344, 0.522], [2.751, 5.979, 6.968], [5.619, 5.849, 6.323], [8.782, 8.832, 8.362], [4.11, 0.609, 4.266], [10.696, 1.819, 3.376], [0.448, 5.859, 0.777], [8.505, 10.334, 6.016], [5.004, 4.601, 8.84], [10.136, 2.335, 10.463], [6.272, 0.982, 6.04], [1.707, 8.08, 8.379], [10.957, 5.839, 7.222], [9.757, 3.821, 5.177], [1.935, 0.056, 2.387], [8.795, 0.536, 8.702], [2.428, 1.205, 10.1], [4.729, 1.512, 8.298], [2.805, 0.128, 7.178], [4.703, 9.84, 6.328], [1.591, 3.896, 10.18], [9.049, 1.81, 6.626], [0.57, 10.507, 8.908], [10.539, 9.477, 4.116], [2.473, 8.393, 5.736], [0.876, 2.545, 1.125], [0.662, 1.897, 7.977], [3.721, 9.851, 9.281]], "Ta": [[10.623, 8.939, 9.087], [3.455, 4.177, 3.071], [3.113, 10.226, 5.331], [1.193, 7.142, 6.777], [0.021, 4.173, 0.169], [6.985, 8.481, 8.584], [8.267, 3.545, 6.446], [5.77, 2.638, 9.369], [7.537, 5.42, 10.747], [5.607, 9.087, 1.06], [9.975, 1.997, 8.615], [4.473, 6.022, 7.73], [10.368, 7.425, 3.607], [5.608, 2.031, 4.642], [2.932, 8.26, 9.911], [10.708, 3.76, 3.583]], "Ti": [[2.502, 7.615, 3.904], [6.844, 0.93, 1.306], [7.304, 6.633, 5.754], [7.762, 0.412, 7.111], [0.478, 0.064, 3.388], [2.508, 2.535, 0.19], [4.568, 10.734, 7.891], [9.568, 5.749, 8.451], [6.319, 6.018, 2.453], [4.083, 5.057, 10.779]]}}, "structure_relaxed_by_dft": {"cubic_cell_side_angstrom": 11.031, "positions_angstrom": {"Al": [[0.396, 7.588, 0.969], [1.766, 0.688, 8.5], [9.231, 9.745, 1.209], [3.607, 0.622, 2.527], [9.726, 9.187, 5.69], [10.197, 1.746, 1.423]], "O": [[9.039, 7.658, 5.009], [8.419, 1.61, 1.324], [4.891, 10.816, 1.578], [1.164, 7.755, 2.569], [10.339, 10.982, 1.752], [3.4, 6.08, 3.689], [4.299, 3.182, 10.657], [6.264, 1.257, 10.603], [3.418, 2.354, 2.068], [9.455, 4.969, 10.297], [7.089, 3.689, 10.527], [7.916, 5.849, 1.503], [6.514, 8.653, 10.509], [6.928, 3.399, 5.139], [10.834, 8.627, 6.928], [9.546, 3.814, 8.131], [1.408, 0.019, 4.992], [6.932, 8.094, 6.709], [10.117, 5.643, 3.302], [5.034, 7.663, 8.462], [3.079, 4.829, 1.231], [7.474, 10.12, 1.449], [10.479, 7.027, 9.388], [9.733, 9.428, 10.63], [5.897, 7.846, 2.378], [4.145, 3.254, 4.64], [3.425, 9.159, 3.659], [5.66, 5.869, 0.265], [7.696, 6.522, 9.16], [8.336, 5.522, 6.818], [3.251, 6.352, 9.71], [6.466, 10.305, 8.259], [0.794, 6.946, 4.847], [7.075, 6.146, 4.059], [6.275, 1.643, 2.974], [7.027, 2.923, 7.915], [9.859, 8.121, 1.796], [5.327, 4.527, 2.629], [1.526, 4.068, 3.667], [1.257, 8.525, 10.798], [9.95, 3.654, 1.784], [3.936, 8.345, 0.527], [2.757, 5.996, 6.965], [5.635, 5.859, 6.344], [8.795, 8.863, 8.393], [4.115, 0.609, 4.261], [10.718, 1.817, 3.366], [0.443, 5.866, 0.765], [8.522, 10.343, 6.028], [5.007, 4.584, 8.847], [10.145, 2.355, 10.456], [6.264, 0.981, 6.06], [1.692, 8.106, 8.394], [10.977, 5.83, 7.22], [9.745, 3.791, 5.179], [1.949, 0.064, 2.391], [8.772, 0.546, 8.721], [2.429, 1.199, 10.074], [4.729, 1.523, 8.315], [2.808, 0.131, 7.177], [4.704, 9.856, 6.328], [1.62, 3.902, 10.214], [9.033, 1.815, 6.652], [0.529, 10.557, 8.869], [10.556, 9.468, 4.128], [2.458, 8.414, 5.738], [0.883, 2.518, 1.108], [0.67, 1.939, 7.96], [3.73, 9.859, 9.288]], "Ta": [[10.643, 8.953, 9.094], [3.463, 4.186, 3.081], [3.123, 10.233, 5.323], [1.204, 7.157, 6.779], [0.016, 4.167, 0.175], [6.992, 8.477, 8.606], [8.255, 3.552, 6.458], [5.778, 2.642, 9.395], [7.555, 5.421, 10.751], [5.609, 9.098, 1.078], [9.983, 1.995, 8.605], [4.473, 6.018, 7.749], [10.366, 7.432, 3.611], [5.62, 2.032, 4.645], [2.946, 8.266, 9.92], [10.721, 3.774, 3.598]], "Ti": [[2.492, 7.618, 3.896], [6.864, 0.93, 1.308], [7.305, 6.648, 5.763], [7.753, 0.395, 7.133], [0.489, 0.064, 3.396], [2.505, 2.517, 0.176], [4.571, 10.756, 7.899], [9.593, 5.756, 8.441], [6.343, 6.012, 2.459], [4.081, 5.062, 10.791]]}}, "run_times": ["melt and quench on the learned potential PET-MAD-S 1.6 (with VASP's single points, to correct its pressure), 6 runs (98 to 102 atoms): 5,347 to 9,923 s each on 4 vCPUs (AMD EPYC).", "r²SCAN+rVV10 relaxation in VASP, 6 runs (98 to 102 atoms): 455 to 3,209 s each on 16 vCPUs (AMD EPYC, Intel Xeon).", "r²SCAN response to a field in VASP, 4 runs (101 to 102 atoms): 1,358 to 3,248 s each on 16 vCPUs (AMD EPYC, Intel Xeon).", "r²SCAN+rVV10 force constants in VASP, 4 runs (101 to 102 atoms): 803 to 952 s each on 16 vCPUs (AMD EPYC).", "r²SCAN+rVV10 elastic constants in VASP, with no result: 2,055 s on 16 vCPUs (AMD EPYC).", "HSE06 levels in VASP, 4 runs (101 to 102 atoms): 212 to 368 s each on 16 vCPUs (AMD EPYC, Intel Xeon).", "r²SCAN optical spectrum in VASP, 4 runs (101 to 102 atoms): 615 to 943 s each on 16 vCPUs (AMD EPYC).", "r²SCAN+rVV10 elastic constants in VASP, 5 runs (98 to 102 atoms): 1,013 to 1,692 s each on 16 vCPUs (AMD EPYC, Intel Xeon)."]}